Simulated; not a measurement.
{"formula": "GeO2", "space_group": "Pbcn", "property": "Seebeck coefficient against doping and temperature", "of": {"carriers": "holes"}, "method": {"name": "Boltzmann equation at a constant relaxation time, on r²SCAN's bands with spin–orbit coupling", "program": "The DFT code and BoltzTraP2 26.3.1"}, "notes": ["BoltzTraP2 interpolated the bands from 253 k-points that symmetry leaves distinct, and misses further points near the edges by about 3 meV.", "Each mass is that of one parabolic band with as many holes and the same conductivity or Seebeck coefficient.", "The values without an axis are for grains of all orientations side by side.", "While one sign of carrier conducts, the coefficient depends on how the relaxation time changes with energy, and not on its length. The second set of values has scattering in proportion to the density of states, which in doped crystals missed measurements by more, nearly always falling short, and sometimes had the wrong sign.", "Doping only moves the Fermi level in the static crystal's bands, which is crude at 10²¹ per cm³. Phonon drag and polarons are left out, and whether the crystal can be so doped or so heated isn't calculated.", "The remaining notes are on the crystal's structure and ground state.", "The gap in r²SCAN is typically 20 to 30% too narrow, by our tests."], "caution": "Some of these results are doubtful; see the notes after them.", "values": {"net_doping_per_cm3": [1e+18, 1e+19, 1e+20, 1e+21], "seebeck_coefficient_microvolt_per_K": {"300 K": [686, 488, 296, 141], "600 K": [833, 635, 438, 254], "900 K": [898, 700, 502, 308]}, "seebeck_coefficient_with_scattering_by_density_of_states_microvolt_per_K": {"300 K": [601, 404, 211, 50], "600 K": [726, 528, 332, 151], "900 K": [813, 614, 417, 230]}, "seebeck_coefficient_by_axis_microvolt_per_K": {"a": {"300 K": [670, 472, 278, 117], "600 K": [808, 610, 414, 232], "900 K": [882, 684, 486, 295]}, "b": {"300 K": [773, 575, 381, 212], "600 K": [883, 684, 486, 291], "900 K": [923, 725, 527, 329]}, "c": {"300 K": [768, 571, 378, 215], "600 K": [892, 693, 496, 301], "900 K": [925, 727, 528, 330]}}, "conductivity_over_relaxation_time_1e18_per_ohm_m_s": {"300 K": [0.012, 0.12, 1.2, 9.0], "600 K": [0.0077, 0.077, 0.76, 7.0], "900 K": [0.0063, 0.063, 0.62, 6.0]}, "conductivity_over_relaxation_time_by_axis_1e18_per_ohm_m_s": {"a": {"300 K": [0.031, 0.31, 2.9, 20], "600 K": [0.016, 0.16, 1.6, 14], "900 K": [0.012, 0.12, 1.2, 11]}, "b": {"300 K": [0.0022, 0.022, 0.22, 2.5], "600 K": [0.0025, 0.025, 0.25, 2.6], "900 K": [0.0024, 0.024, 0.24, 2.4]}, "c": {"300 K": [0.0038, 0.038, 0.38, 4.2], "600 K": [0.0045, 0.045, 0.45, 4.6], "900 K": [0.0045, 0.045, 0.45, 4.5]}}, "fermi_level_below_the_valence_band_top_eV": {"300 K": [-0.14, -0.08, -0.02, 0.05], "600 K": [-0.37, -0.25, -0.13, 0.0], "900 K": [-0.61, -0.44, -0.26, -0.07]}, "conductivity_mass_in_electron_masses": {"300 K": [2.3, 2.3, 2.4, 3.1], "600 K": [3.7, 3.7, 3.7, 4.0], "900 K": [4.5, 4.5, 4.5, 4.7]}, "seebeck_mass_in_electron_masses": {"300 K": [4.4, 4.5, 4.6, 5.6], "600 K": [6.9, 6.9, 7.0, 7.6], "900 K": [7.6, 7.6, 7.7, 7.8]}, "highest_power_factor_over_relaxation_time_1e10_W_per_m_K2_s": {"300 K": 18, "600 K": 46, "900 K": 57}, "doping_at_that_power_factor_per_cm3": {"300 K": 1e+21, "600 K": 1e+21, "900 K": 1e+21}, "seebeck_coefficient_at_that_power_factor_microvolt_per_K": {"300 K": 141, "600 K": 254, "900 K": 308}, "gap_of_these_bands_eV": 2.81}, "structure": {"cell": {"a": 4.31, "b": 5.326, "c": 4.771}, "sites": [["Ge", "4c", 0, 0.1578, 0.25], ["O", "8d", 0.2319, 0.1133, 0.5794]], "relaxed_in": "r²SCAN", "starting_structure": "a calculated one from the Materials Project"}, "ground_state": {"method": "r²SCAN", "program": "dft", "energy_above_hull_meV_per_atom": 36, "magnetic_order": "none"}, "notes_on_the_results": {"notes": ["The bands have a gap of 2.81 eV, against a gap of 2.81 eV without spin–orbit coupling.", "Within 0.3 eV of their top, the valence bands have maxima at Γ (one valley), at a point near k = (0.37, 0, 0.02) (2 valleys, 0.08 eV lower), at the zone-boundary point k = (0, 0.5, 0) (one valley, 0.10 eV lower), at a point near k = (0.26, 0, 0) (2 valleys, 0.16 eV lower) and further off at other points. Here k is in the reciprocal axes of the conventional cell. Valleys with a barrier of under 15 meV between them count as one.", "The highest power factor is sought among the dopings of 10¹⁷ to 10²¹ per cm³ that give the coefficient the carriers' own sign, and leave the Fermi level within 0.5 eV of the gap. At 300, 600 and 900 K it is still rising at one of those limits.", "The remaining notes are on the crystal's structure and ground state.", "The crystal lies 36 meV per atom above another structure of this formula, one from the Materials Project in space group P4_2/mnm."], "on_the_method": {"known_error": "In our only tests with gaps over 1 eV in r²SCAN, on three oxides and TiCoSb, whose gaps reach 2.2 eV, it fell short of all 14 measured coefficients, typically by a third."}}, "run_times": {"this_property": ["r²SCAN+SOC single point with band energies, 3 runs (12 atoms, 96 k-points): from 9 s (bands at 40 k-points) to 18 s (bands at 166 k-points) on 16 vCPUs (AMD EPYC), summing to 40 s.", "BoltzTraP2, band interpolation and Boltzmann transport (12 atoms, 7 bands, 253 irreducible k-points): 7 s on 4 vCPUs (Intel Xeon).", "BoltzTraP2, band interpolation and search for valleys (12 atoms, 7 bands, 253 irreducible k-points): 4 s on 4 vCPUs (Intel Xeon).", "Together these used 11 vCPU-minutes."]}}